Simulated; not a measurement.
{"formula": "K2HgPu3O12", "space_group": "P-1", "property": "electric field gradients and quadrupole couplings", "method": {"name": "r²SCAN+U (U = 1 eV on Pu)", "program": "dft", "known_error": "These runs use the DFT code's usual PAW data, as the ground state did."}, "notes": ["The gradients are for atoms at rest. Vzz is the tensor's principal value of largest size. A coupling is the size of eQVzz/h, for the isotope's tabulated quadrupole moment Q (Stone, IAEA, INDC(NDS)-0833, 2021). A site's number counts its element's sites in the structure's order.", "Spin–orbit coupling is left out, which can move the gradients at and beside Hg and Pu. In our tests it moved some heavy elements' by next to nothing, and Bi's in Bi₂Se₃ by over half.", "We haven't compared a gradient at Hg with measurement, so the known error doesn't cover it.", "The gradients are those of the magnetic state, whose order, uneven filling of the orbitals or slight distortion can give a site a gradient or an asymmetry that the structure's symmetry forbids. Where it makes a site's atoms differ, the largest is given. An NQR line leaves out the hyperfine field of that order, which would split it.", "The remaining notes are on the crystal's structure and ground state.", "With spin–orbit coupling a gap in r²SCAN+U is usually too narrow, so it needn't be nearer the real one than the gap without.", "r²SCAN+U can choose the wrong magnetic order, or give one to a crystal that really has none.", "With a U, an order of the f orbitals can distort a crystal far more than it really does."], "caution": "Some of these results are doubtful; see the notes after them.", "structure": {"cell": {"a": 7.058, "b": 7.427, "c": 7.703, "alpha": 62.52, "beta": 65.24, "gamma": 66.88}, "sites": [["K", "2i", 0.4381, 0.3675, 0.2916], ["Hg", "1a", 0, 0, 0], ["Pu", "1b", 0, 0, 0.5], ["Pu", "1c", 0, 0.5, 0], ["Pu", "1d", 0.5, 0, 0], ["O", "2i", 0.0433, 0.5802, 0.1649], ["O", "2i", 0.1218, 0.732, 0.7564], ["O", "2i", 0.1258, 0.1594, 0.506], ["O", "2i", 0.3034, 0.8933, 0.2694], ["O", "2i", 0.3186, 0.973, 0.8674], ["O", "2i", 0.3359, 0.2969, 0.9746]], "relaxed_in": "r²SCAN+U (U = 1 eV on Pu)", "starting_structure": "a calculated one from the Alexandria database"}, "values": {"sites": {"K": {"Vzz_1e21_V_per_m2": -2.4, "asymmetry": 0.84, "isotope": "39K", "quadrupole_coupling_size_MHz": 3.5, "highest_NQR_line_MHz": 1.95}, "Hg": {"Vzz_1e21_V_per_m2": -58.3, "asymmetry": 0.33, "Vzz_axis": "towards a neighbouring O", "isotope": "201Hg", "quadrupole_coupling_size_MHz": 546, "highest_NQR_line_MHz": 278}, "Pu1": {"Vzz_1e21_V_per_m2": null}, "Pu2": {"Vzz_1e21_V_per_m2": null}, "Pu3": {"Vzz_1e21_V_per_m2": null}, "O1": {"Vzz_1e21_V_per_m2": 4.95, "asymmetry": 0.31, "isotope": "17O", "quadrupole_coupling_size_MHz": 3.06, "highest_NQR_line_MHz": 0.902}, "O2": {"Vzz_1e21_V_per_m2": 4.86, "asymmetry": 0.89, "isotope": "17O", "quadrupole_coupling_size_MHz": 3.01, "highest_NQR_line_MHz": 0.81}, "O3": {"Vzz_1e21_V_per_m2": 3.71, "asymmetry": 0.09, "isotope": "17O", "quadrupole_coupling_size_MHz": 2.3, "highest_NQR_line_MHz": 0.687}, "O4": {"Vzz_1e21_V_per_m2": 6.0, "asymmetry": 0.41, "isotope": "17O", "quadrupole_coupling_size_MHz": 3.72, "highest_NQR_line_MHz": 1.08}, "O5": {"Vzz_1e21_V_per_m2": 9.07, "asymmetry": 0.75, "isotope": "17O", "quadrupole_coupling_size_MHz": 5.61, "highest_NQR_line_MHz": 1.55}, "O6": {"Vzz_1e21_V_per_m2": 5.65, "asymmetry": 0.34, "isotope": "17O", "quadrupole_coupling_size_MHz": 3.5, "highest_NQR_line_MHz": 1.03}}}, "ground_state": {"method": "r²SCAN+U", "program": "dft", "energy_above_hull_meV_per_atom": 100, "magnetic_order": "ferrimagnetic", "kind_of_order_is_decided_in_this_method": false}, "notes_on_the_results": {"notes": ["In 10²¹ V/m², Vzz comes out as +142 (asymmetry 0.09) at Pu1, +119 (asymmetry 0.16) at Pu2 and +36.4 (asymmetry 0.43) at Pu3. That isn't given as a value, since the f shell may be partly filled, and this calculation can't be relied on for which of its orbitals are filled.", "Where the asymmetry is near 1, Vzz's sign and axis say little.", "The remaining notes are on the crystal's structure and ground state.", "The crystal's relaxation began in space group R-3m with 18 atoms in the primitive cell, and didn't keep that symmetry.", "The ground state's moments on plutonium are the spins alone, without the orbital moments that spin–orbit coupling brings. The real moments on plutonium, and their order, may be quite different, or they may vanish.", "The magnetic order is undecided, since the lowest states are too close to rank with confidence.", "The electrons with a U may settle in several states, and this is the lowest that a search found in this cell."]}, "run_times": {"this_property": ["r²SCAN+U single point with electric field gradients (18 atoms, 144 k-points, spin-polarised): 96 s on 16 vCPUs (Intel Xeon)."]}}